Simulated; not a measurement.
{"formula": "BiMg2VO6", "space_group": "Cmcm", "property": "vacancy", "of": {"defect": "Mg vacancy", "charge": 0}, "method": {"name": "r²SCAN supercell, relaxed in a fixed cell", "program": "dft", "known_error": "In 25 pure metals the vacancy's energy was 0.3 eV from the measured one on average and up to 1.1 eV off, and five vacancies other than O's in compounds with a gap were 0.2 to 1.1 eV too low; no alloy or metallic compound was checked, and of magnetic compounds only two oxides, whose O vacancies were 0.3 and 0.9 eV too high."}, "notes": ["It is in a supercell of 120 atoms that repeats every 10.9 Å.", "In the compound the chemical potential of Mg is at most its element's, and wherever it is lower, the vacancy costs less by as much.", "Only the neutral defect was calculated, though in a crystal with a gap a charged one may cost less.", "The values leave out spin–orbit coupling.", "The remaining notes are on the crystal's structure and ground state.", "With spin–orbit coupling a gap in r²SCAN is usually too narrow, so it needn't be nearer the real one than the gap without."], "caution": "Some of these results are doubtful; see the notes after them.", "structure": {"cell": {"a": 7.909, "b": 12.312, "c": 5.448}, "sites": [["Bi", "4c", 0, 0.0921, 0.25], ["Mg", "8g", 0.1918, 0.4114, 0.25], ["V", "4c", 0, 0.6981, 0.25], ["O", "8e", 0.1693, 0, 0], ["O", "8f", 0, 0.3838, 0.0084], ["O", "8g", 0.1744, 0.7761, 0.25]], "relaxed_in": "r²SCAN", "starting_structure": "a calculated one from the Materials Project"}, "values": {"formation_energy_with_its_atom_put_in_its_element_eV": 9.27, "element_as": "hcp Mg (space group P6_3/mmc)", "change_of_net_moment_muB": 0.0}, "ground_state": {"method": "r²SCAN", "program": "dft", "energy_above_hull_meV_per_atom": 6, "magnetic_order": "none"}, "notes_on_the_results": {"notes": ["With no atom moved, it would take 10.76 eV in a run without spin, and perhaps far less with spin.", "Relaxing moves the nearest atoms: 5 O by between 0.36 Å inwards and 0.67 Å outwards. That counts only the distance from the site, and the whole move is up to 1.17 Å. The distances that shorten by 0.4 Å or more, to under 3.6 Å, are 1 O–O from 3.07 to 1.42 Å, 1 Mg–O from 3.26 to 2.57 Å, 1 O–V from 4.18 to 2.87 Å, 1 Bi–O from 3.43 to 2.86 Å, 1 Bi–O from 3.46 to 2.98 Å, 1 Bi–O from 4.13 to 3.25 Å and 17 more, which may include new bonds.", "The crystal's gap in r²SCAN is 3.73 eV, and the vacancy leaves 2.0 empty states in it, about 2.9 eV above the valence band. Further empty levels lie down to about 0.3 eV under the conduction band.", "The vacancy is set against the supercell relaxed without it, which lies 0.02 eV under the undistorted crystal. A learned potential (PET-OMat) finds the crystal itself ready to distort, as DFT does, so DFT started from the undistorted crystal. There was no general search for other minima, and one may be lower. Four further starting structures for DFT had a new bond between two of the vacancy's anions. One of those gave the lowest form. Its lead over the other forms may include the crystal's own gain. Also relaxed: the same site from a starting structure with bonded anions, 0.10 eV higher (its largest move is O's 1.61 Å, its shortest new contact is O–O at 1.46 Å and its highest filled level lies about 0.5 eV above the valence band); the same site from the undistorted crystal, 0.31 eV higher (its largest move is O's 1.22 Å and its shortest new contact is Bi–O at 2.36 Å); the same site from a starting structure with bonded anions, 0.95 eV higher (its largest move is O's 0.73 Å and its shortest new contact is O–O at 1.53 Å); the same site from a starting structure with bonded anions, 1.42 eV higher.", "The remaining notes are on the crystal's structure and ground state.", "Without spin–orbit coupling, a wide gap in r²SCAN of an oxide of Bi is typically within about 10% of the measured edge of absorption."]}, "run_times": {"this_property": ["The learned potential PET-OMat, relaxations of a supercell with a vacancy (119 atoms, 1 defect position): 3.4 min on 16 vCPUs (Intel Xeon).", "r²SCAN relaxation in a fixed cell, 7 runs (6 k-points): from 75 s (120 atoms, 7 steps) to 3.0 min (119 atoms, 19 steps) on 16 vCPUs (AMD EPYC), summing to 14 min.", "r²SCAN single point, 16 runs: from 33 s (119 atoms, 6 k-points) to 1.7 min (119 atoms, 16 k-points) on 16 vCPUs (AMD EPYC), summing to 19 min.", "r²SCAN single point, 2 runs (20 atoms): 10 s (36 k-points) and 14 s (96 k-points) on 4 vCPUs (AMD EPYC).", "Together these used 9.9 vCPU-hours.", "Its runs, timed or not, include those on the perfect crystal, but not any shared ones behind its element's energy."]}}